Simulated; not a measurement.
{"formula": "Zr3PdCu2Al3", "space_group": "P-62m", "property": "plasma frequency and Fermi velocity", "method": {"name": "r²SCAN", "program": "The DFT code and BoltzTraP2 26.3.1", "known_error": "In our tests on 28 metals, its plasma frequencies missed the measured ones by 13% in the median and were mostly too high, most of all in the magnets Fe and FeSn, at 1.7 and 2.6 times the measured."}, "notes": ["BoltzTraP2 interpolated the bands from 288 irreducible k-points. The sums over the Fermi surface are at 300 K, without spin–orbit coupling. The plasma frequency is Drude's, unscreened. All electrons are taken to have one mean free path λ, which isn't calculated. Correlations that make electrons heavier are left out."], "structure": {"cell": {"a": 6.586, "c": 4.049}, "sites": [["Zr", "3f", 0.422, 0, 0], ["Pd", "1a", 0, 0, 0], ["Cu", "2d", "1/3", "2/3", 0.5], ["Al", "3g", 0.7505, 0, 0.5]], "relaxed_in": "r²SCAN", "starting_structure": "a calculated one from the Open Quantum Materials Database"}, "values": {"plasma_frequency_eV": 2.65, "rms_fermi_velocity_1e5_m_per_s": 3.24, "resistivity_times_mean_free_path_1e-16_ohm_m2": 23.7, "lowest_plasma_frequency_eV": 2.0, "highest_plasma_frequency_eV": 3.61, "resistivity_times_mean_free_path_along_best_axis_1e-16_ohm_m2": 13.6, "resistivity_times_mean_free_path_along_worst_axis_1e-16_ohm_m2": 38.0}, "ground_state": {"method": "r²SCAN", "program": "dft", "energy_above_hull_meV_per_atom": 0, "magnetic_order": "none"}, "notes_on_the_results": {"notes": ["The plasma frequency is 2.00 eV in the ab plane and 3.61 along c, with a root mean square of 2.65. On their own k-mesh, these sums have 0.43 states per eV and atom at the Fermi level.", "The resistivity times λ is 38.0 × 10⁻¹⁶ Ω m² in the ab plane and 13.6 along c, with a harmonic mean of 23.7."]}, "run_times": {"this_property": ["r²SCAN single point with band energies, 2 runs (9 atoms, 360 k-points): 24 s (bands at 56 k-points) and 34 s (bands at 126 k-points) on 4 vCPUs (AMD EPYC).", "r²SCAN single point with band energies, 3 runs (9 atoms, 360 k-points): from 13 s (bands at 288 k-points) to 23 s (bands at 320 k-points) on 16 vCPUs (AMD EPYC), summing to 56 s.", "BoltzTraP2, band interpolation and Boltzmann transport, 3 runs (9 atoms, 7 bands): from 5 s (56 irreducible k-points) to 6 s (288 irreducible k-points) on 4 vCPUs (AMD EPYC), summing to 16 s.", "Together these used 20 vCPU-minutes."]}}